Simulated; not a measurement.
{"formula": "Cr2SiO4", "space_group": "Fddd", "property": "the elastic constants, and the bulk, shear and Young's moduli", "method": {"name": "small strains, starting from the crystal as relaxed in vdW-DF3-opt2", "program": "VASP 6.6.1", "run_in": "vdW-DF3-opt2", "as_run": ["VASP strained the relaxed crystal, in vdW-DF3-opt2."], "by_quantity": ["bulk modulus: vdW-DF3-opt2, Hill's mean"], "in_general": "The cell is strained slightly along each independent direction, its atoms are relaxed, and the elastic constants are read from the stresses, in the ground state's own method and magnetic order. The moduli are Hill's means for a dense polycrystal at 0 K. They say how a perfect crystal gives at first, and nothing of when it yields or breaks. Our DFT code, VASP or ABINIT gives the forces and stresses, and our own scripts fit the constants to them. Outside our DFT code they also relax the atoms, and they correct VASP's stress for its cutoff."}, "notes": ["VASP strained the relaxed crystal, in vdW-DF3-opt2."], "caution": "Some of these results are doubtful; see the notes after them.", "structure": {"origin_choice": 2, "cell": {"a": 5.736, "b": 9.572, "c": 10.998}, "sites": [["Cr", "16f", 0.125, 0.5026, 0.125], ["Si", "8a", 0.125, 0.125, 0.125], ["O", "32h", 0.0467, 0.2688, 0.4507]], "relaxed_in": "vdW-DF3-opt2", "starting_structure": "a measured one from the Crystallography Open Database"}, "values": {"bulk_modulus_in_GPa": 117, "shear_modulus_in_GPa": 64, "Young's_modulus_in_GPa": 162}, "notes_on_the_results": {"notes": ["Elastic constants in GPa (atoms relaxed under strains of about 1%, x along a and y in the plane of a and b): C₁₁ = 318, C₁₂ = 49.4, C₁₃ = 166, C₂₂ = 97.8, C₂₃ = 62.7, C₃₃ = 330, C₄₄ = 49.4, C₅₅ = 83.9, C₆₆ = 52.5.", "A polycrystal, by Hill's mean: bulk modulus 117 GPa, shear modulus 63.6 GPa, Young's modulus 162 GPa, Poisson's ratio 0.27. The crystal is so anisotropic that the mean is only a rough guide, since Reuss's and Voigt's bounds put the bulk modulus between 89.8 and 145 GPa."]}, "run_times": {"this_calculation": ["The learned potential PET-OMat, finite-difference Hessian to precondition DFT's relaxation, 7 runs (14 atoms): 12 to 13 s each on 4 vCPUs (AMD EPYC), summing to 86 s.", "VASP, vdW-DF3-opt2 relaxation in a fixed cell for the elastic constants, 7 runs (14 atoms, 135 k-points, spin-polarised): from 3.6 min (2 steps) to 27 min (7 steps) on 16 vCPUs, summing to 2.3 h.", "Together these used 37 vCPU-hours."]}}